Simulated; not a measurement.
{"formula": "SrGe4O9", "space_group": "P321", "property": "lattice thermal conductivity", "of": {"temperature_K": 300}, "method": {"name": "the phonons' Boltzmann equation with three-phonon, four-phonon and isotope scattering, and wave-like tunnelling between branches, on forces from r²SCAN", "program": "The DFT code, phono3py 4.13 and FourPhonon 1.3, with our own scripts for the force constants", "known_error": "In our test of r²SCAN near 300 K on 44 crystals that are bonded in three dimensions, it lay typically 13% above single crystals' measured values and 50% above polycrystals', and one in ten was off by a factor of 2."}, "notes": ["The conductivity is a mean over directions, for the perfect lattice as it is at 0 K, whether or not that survives to this temperature.", "The force constants were fitted to the forces in 48 randomly displaced supercells, with Born charges found by perturbation theory with r²SCAN.", "The strongest bonds set the cubic forces' share, which says little of a loosely held atom.", "The carriers' medians are weighted by the heat that each mode carries, and that of the free path needn't be the product of the other two. These medians follow whichever modes still carry the heat, so more scattering can raise them.", "The carriers' speed along a direction is only its part that way, and the figures that name no direction are of the mean.", "Branches are counted from the lowest at each wavevector.", "The phonons' mesh has 81 wavevectors, and a listed mode's share of the heat is that of all its equivalent wavevectors together. The modes nearest Γ also stand for the longer waves that the mesh misses, so their shares, and those of the lowest frequencies, depend on the mesh. The four-phonon rates are sampled at random, so the lifetime and share of a mode that is scattered mostly that way can be far off.", "Tunnelling between branches is in the conductivity, and is left out of the shares of the heat and of the medians. Tunnelling isn't calculated again for any figure in grains, with one isotope or without four-phonon scattering.", "The grains' walls are taken to scatter every phonon.", "Wavevectors q are in the reciprocal axes of the conventional cell.", "The remaining notes are on the crystal's structure and ground state.", "The gap in r²SCAN is typically 20 to 30% too narrow, by our tests."], "structure": {"cell": {"a": 11.376, "c": 4.77}, "sites": [["Sr", "3e", 0.3273, 0, 0], ["Ge", "1a", 0, 0, 0], ["Ge", "2d", "1/3", "2/3", 0.1077], ["Ge", "3f", 0.8204, 0, 0.5], ["Ge", "6g", 0.1499, 0.659, 0.6008], ["O", "3f", 0.5111, 0, 0.5], ["O", "6g", 0.0608, 0.1545, 0.237], ["O", "6g", 0.1101, 0.785, 0.7057], ["O", "6g", 0.1799, 0.5776, 0.8787], ["O", "6g", 0.2499, 0.5106, 0.3287]], "relaxed_in": "r²SCAN", "starting_structure": "a measured one from the Crystallography Open Database"}, "values": {"conductivity_W_per_m_K": 1.9, "conductivity_by_axis_W_per_m_K": {"a": 1.1, "b": 1.1, "c": 3.6}, "isotopically_pure_conductivity_W_per_m_K": 2.0, "conductivity_in_100_nm_grains_W_per_m_K": 1.8, "lattice_thermal_diffusivity_mm2_per_s": 0.83, "isochoric_heat_capacity_MJ_per_m3_K": 2.33, "heat_carriers": {"median_free_path_nm": 3.8, "median_speed_km_per_s": 1.8, "median_lifetime_ps": 2.3, "percent_of_heat_capacity_that_carries_half_the_heat": 4.8}, "heat_carriers_along_the_best_direction": {"median_speed_km_per_s": 1.7, "median_lifetime_ps": 2.0, "percent_of_heat_capacity_that_carries_half_the_heat": 4.6}, "heat_carriers_along_the_worst_direction": {"median_speed_km_per_s": 1.2, "median_lifetime_ps": 3.5, "percent_of_heat_capacity_that_carries_half_the_heat": 0.46}, "frequency_below_which_heat_is_carried_cm-1": {"50%": 101, "90%": 341}, "percent_of_heat_by_frequency_cm-1": {"0 to 50": 27, "50 to 100": 23, "100 to 150": 10, "150 to 200": 5, "200 to 250": 7, "250 to 300": 10, "300 to 350": 8, "350 to 400": 4, "400 to 450": 2, "over 450": 4}, "percent_of_heat_by_branch": {"1": 9, "2": 14, "3": 7, "4": 2, "5": 2, "6": 6, "7 to 126": 60}, "modes_that_carry_the_most_heat": [{"branch": 2, "at": "q = (1/3, 0, 0)", "equivalent_wavevectors": 6, "frequency_cm-1": 31, "speed_km_per_s": 2.6, "lifetime_ps": 9.6, "percent_of_heat": 6.1}, {"branch": 6, "at": "q = (1/3, 0, 0)", "equivalent_wavevectors": 6, "frequency_cm-1": 59, "speed_km_per_s": 3.3, "lifetime_ps": 3.5, "percent_of_heat": 3.5}, {"branch": 1, "at": "q = (0, 0, 1/9)", "equivalent_wavevectors": 2, "frequency_cm-1": 20, "speed_km_per_s": 2.5, "lifetime_ps": 25, "percent_of_heat": 3.1}, {"branch": 3, "at": "q = (0, 0, 1/9)", "equivalent_wavevectors": 2, "frequency_cm-1": 50, "speed_km_per_s": 5.8, "lifetime_ps": 4.7, "percent_of_heat": 3.0}, {"branch": 2, "at": "q = (0, 0, 1/9)", "equivalent_wavevectors": 2, "frequency_cm-1": 25, "speed_km_per_s": 3.0, "lifetime_ps": 17, "percent_of_heat": 3.0}, {"branch": 2, "at": "q = (0, 1/3, 1/9)", "equivalent_wavevectors": 6, "frequency_cm-1": 42, "speed_km_per_s": 2.6, "lifetime_ps": 3.9, "percent_of_heat": 1.9}, {"branch": 2, "at": "q = (1/3, 0, 1/9)", "equivalent_wavevectors": 6, "frequency_cm-1": 40, "speed_km_per_s": 2.7, "lifetime_ps": 2.9, "percent_of_heat": 1.6}, {"branch": 3, "at": "q = (0, 1/3, 1/9)", "equivalent_wavevectors": 6, "frequency_cm-1": 47, "speed_km_per_s": 2.2, "lifetime_ps": 3.6, "percent_of_heat": 1.3}], "heat_capacity_weighted_anharmonic_linewidth_percent_of_frequency": 2.0, "cubic_forces_at_classical_thermal_displacements_percent_of_harmonic": 13, "four_phonon_percent_of_heat_carrying_phonons_scattering": 15, "tunnelling_percent_of_conductivity": 31}, "ground_state": {"method": "r²SCAN", "program": "dft", "energy_above_hull_meV_per_atom": 0, "magnetic_order": "none"}, "notes_on_the_results": {"notes": ["The conductivity would be 21% higher without four-phonon scattering, and 1% lower in the relaxation-time approximation.", "Our own correction for the longest sound waves, which phono3py's mesh samples poorly, gives 7% of the conductivity.", "A separate calculation of its harmonic spectrum, by frozen waves, found no imaginary mode at its own wavevectors."]}, "run_times": {"this_property": ["Drawing of randomly displaced supercells: 4 s on 4 vCPUs (AMD EPYC).", "r²SCAN single point, 50 runs: from 10 s (168 atoms, 1 k-point) to 59 s (210 atoms, 4 k-points) on 16 vCPUs (AMD EPYC), summing to 21 min.", "r²SCAN single point, 2 runs (126 atoms, 1 k-point): 18 to 22 s each on 4 vCPUs (AMD EPYC).", "r²SCAN DFPT permittivity and Born charges with their ground state (42 atoms, 20 k-points, 20-point k-mesh for the density and further k-points of its own for the field's response): 75 s on 16 vCPUs (AMD EPYC).", "phono3py and FourPhonon, phonon Boltzmann transport with three-phonon scattering and randomly sampled four-phonon processes, after a fit of force constants to given forces (42 atoms, 81 three-phonon q-points): 8.7 min on 16 vCPUs (Intel Xeon).", "Together these used 8.3 vCPU-hours."]}}